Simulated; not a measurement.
{"formula": "Sc4Ge2Sb", "space_group": "I-42d", "property": "electric field gradients and quadrupole couplings", "method": {"name": "r²SCAN", "program": "dft", "known_error": "In our tests on 74 crystals, none a known magnet or with a U, 83 quadrupole couplings lay typically 10% from the measured ones, but small ones can be far off, and in four salts with nearly degenerate d orbitals Fe's Mössbauer splittings were mostly 1.6 to 3 times too large."}, "notes": ["The gradients are for atoms at rest. Vzz is the tensor's principal value of largest size. A coupling is the size of eQVzz/h, for the isotope's tabulated quadrupole moment Q (Stone, IAEA, INDC(NDS)-0833, 2021).", "Spin–orbit coupling is left out, which can move the gradients at and beside Sb. In our tests it moved some heavy elements' by next to nothing, and Bi's in Bi₂Se₃ by over half.", "The gradients are those of the magnetic state, whose order, uneven filling of the orbitals or slight distortion can give a site a gradient or an asymmetry that the structure's symmetry forbids. Where it makes a site's atoms differ, the largest is given. An NQR line leaves out the hyperfine field of that order, which would split it."], "caution": "Some of these results are doubtful; see the notes after them.", "structure": {"cell": {"a": 8.465, "c": 8.305}, "sites": [["Sc", "16e", 0.0722, 0.1717, 0.3154], ["Ge", "8d", 0.3681, 0.25, 0.125], ["Sb", "4a", 0, 0, 0]], "relaxed_in": "r²SCAN", "starting_structure": "a calculated one from the Alexandria database"}, "values": {"sites": {"Sc": {"Vzz_1e21_V_per_m2": 0.62, "asymmetry": 0.3, "isotope": "45Sc", "quadrupole_coupling_size_MHz": 3.29, "highest_NQR_line_MHz": 0.699}, "Ge": {"Vzz_1e21_V_per_m2": 5.61, "asymmetry": 0.99, "isotope": "73Ge", "quadrupole_coupling_size_MHz": 26.6, "highest_NQR_line_MHz": 4.05}, "Sb": {"Vzz_1e21_V_per_m2": 7.8, "asymmetry": 0.0, "Vzz_axis": "along c", "isotope": "121Sb", "quadrupole_coupling_size_MHz": 102, "highest_NQR_line_MHz": 30.7}}}, "ground_state": {"method": "r²SCAN", "program": "dft", "energy_above_hull_meV_per_atom": 49, "magnetic_order": "ferromagnetic"}, "notes_on_the_results": {"notes": ["By Löwdin's projections, Sb's p orbital along the axis of Vzz holds 1.32 electrons, and the two across it 1.36 each on average. These counts move charge from anions to cations, so they compare only between sites with like neighbours, and to about 0.03 electron. In our tests an imbalance of under 0.2 electron followed the gradient poorly.", "At Sc and Ge, a coarser mesh of k-points may change the gradient by up to a quarter, or by 0.04 × 10²¹ V/m² where it is small.", "Where the asymmetry is near 1, Vzz's sign and axis say little.", "The remaining notes are on the crystal's structure and ground state.", "DFT often gives a metal weak moments that the real one lacks, so this one's may not be real."]}, "run_times": {"this_property": ["r²SCAN single point with electric field gradients, 2 runs (14 atoms, spin-polarised): 61 s (9×9×9 k-mesh) and 1.8 min (7×7×7 k-mesh) on 16 vCPUs.", "r²SCAN single point (14 atoms, 7×7×7 k-mesh, spin-polarised): 1.9 min on 16 vCPUs (Intel Xeon).", "Together these used 76 vCPU-minutes."]}}